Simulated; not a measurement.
{"formula": "Cs2SnI6", "space_group": "Fm-3m", "property": "the electronic and static permittivities, Born charges and optical vibrations at Γ", "method": {"name": "the dielectric response, starting from the crystal as relaxed in PBE", "program": "our DFT code", "as_run": ["Our DFT code calculated the response to a field and the vibrations at Γ by perturbation theory in PBE, for the relaxed crystal."], "in_general": "Perturbation theory gives the electronic permittivity and, except in most magnets, the Born charges. Where it can't take the ground state's functional, another stands in. Harmonic vibrations give the ions' part. Against measurements, r²SCAN's electronic permittivity was typically 5% off (HSE06's 2%), at worst 31% high or 66% low, and the top frequency 3%. Across 120 crystals, r²SCAN's static permittivity was typically 4% off below 20, and 21% above. Our DFT code gives the electrons' response and force constants. A repeat uses VASP. Our own scripts take slopes where runs give only forces or Berry phases, impose symmetry and sum rules, find the modes, and apply Gonze and Lee's formulas.", "caveats": ["In our tests r²SCAN's ε∞ was 7% above measurement in GaAs, but 29% in Cu₂O, whose band edge has d states."]}, "notes": ["Our DFT code calculated the response to a field and the vibrations at Γ by perturbation theory in PBE, for the relaxed crystal."], "caution": "Some of these results are doubtful; see the notes after them.", "structure": {"cell": {"a": 12.045}, "sites": [["Cs", "8c", 0.25, 0.25, 0.25], ["Sn", "4a", 0, 0, 0], ["I", "24e", 0.2416, 0, 0]], "relaxed_in": "PBE", "starting_structure": "a measured one from the Crystallography Open Database"}, "values": {"electronic_permittivity": null, "static_permittivity": null, "refractive_index": null, "birefringence": null, "lowest_optical_vibration_at_Γ_in_cm⁻¹": null, "highest_vibration_at_Γ_without_the_longitudinal_shift_in_cm⁻¹": null, "highest_vibration_at_Γ_with_the_longitudinal_shift_in_cm⁻¹": null}, "notes_on_the_results": {"notes": ["This tool's values are printed only as calculated, and are too unsure to count as results. In PBE the least direct gap is only 0.26 eV, which is under the limit that we set for relying on the response to a field.", "Electronic permittivity ε∞, with the ions held: 4.48. Well below the gap and above the vibrations, the mean gives a refractive index of 2.116. In PBE, whose gaps are usually too narrow, the least direct gap is only 0.26 eV, so the index and the figures that follow from it may be too large. In our tests r²SCAN's ε∞ was 7% above measurement in GaAs, but 29% in Cu₂O, whose band edge has d states.", "Born charges in e, as means over directions: Cs +1.38, Sn +3.49, I −1.04 (principal values −1.81, −0.65 and −0.65).", "Static permittivity, with the ions free and the cell held: 10.2. Of the 5.68 that the ions add to the mean, 4.83 comes from the vibration at 29 cm⁻¹ (kinetic energy 77% Cs and 19% I) and 0.79 from that at 150 cm⁻¹ (72% Sn and 28% I). No mean frequency of the polar vibrations is given, since the lowest vibration came out imaginary.", "Optical vibrations at Γ, without the longitudinal shift, in cm⁻¹: 5i (×3), 28 (×3), 29* (×3), 43 (×3), 64 (×3), 74* (×3), 87 (×2), 113, 150* (×3). Those marked * are infrared-active. The lowest one's kinetic energy is 100% I, and the highest one's 72% Sn and 28% I. With the field that a long polar wave brings, the highest frequency in any direction is 163 cm⁻¹.", "The lowest frequency is too near zero to tell whether the crystal would distort, since for such a vibration a real one under 20 cm⁻¹ can't be told from an imaginary one."], "on_the_method": {"caveats": ["This tool's values are printed only as calculated, and are too unsure to count as results.", "In PBE, whose gaps are usually too narrow, the least direct gap is only 0.26 eV, so the index and the figures that follow from it may be too large.", "No mean frequency of the polar vibrations is given, since the lowest vibration came out imaginary.", "The lowest frequency is too near zero to tell whether the crystal would distort, since for such a vibration a real one under 20 cm⁻¹ can't be told from an imaginary one."]}}, "run_times": {"this_calculation": ["Our DFT code, PBE DFPT Γ-point phonons, permittivity and Born charges with their ground state (9 atoms, 5×5×5 k-mesh, 8×8×8 k-mesh for the field's response in a reduced basis): 1.9 min on 16 vCPUs (AMD EPYC)."]}}